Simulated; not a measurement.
{"formula": "Y2FeAu", "space_group": "P4/mmm", "property": "plasma frequency and Fermi velocity", "method": {"name": "r²SCAN", "program": "The DFT code and BoltzTraP2 26.3.1", "known_error": "In our tests on 28 metals, its plasma frequencies missed the measured ones by 13% in the median and were mostly too high, most of all in the magnets Fe and FeSn, at 1.7 and 2.6 times the measured."}, "notes": ["BoltzTraP2 interpolated the bands from 735 irreducible k-points. The sums over the Fermi surface are at 300 K, without spin–orbit coupling. The plasma frequency is Drude's, unscreened. All electrons are taken to have one mean free path λ, which isn't calculated. Correlations that make electrons heavier are left out.", "These are the figures of the magnetic order that is given, and can change much with that order.", "The remaining notes are on the crystal's structure and ground state.", "r²SCAN puts the magnetic metals Cr, Fe and Co too low in energy beside many of their compounds, so one that has been made can seem unstable, most of all where that element is among its competing phases.", "r²SCAN can give a metal moments that are too large, or that the real one lacks, and can choose the wrong order."], "values": {"plasma_frequency_eV": 3.36, "rms_fermi_velocity_1e5_m_per_s": 3.47, "resistivity_times_mean_free_path_1e-16_ohm_m2": 18.2, "lowest_plasma_frequency_eV": 2.3, "highest_plasma_frequency_eV": 3.79, "resistivity_times_mean_free_path_along_best_axis_1e-16_ohm_m2": 14.9, "resistivity_times_mean_free_path_along_worst_axis_1e-16_ohm_m2": 32.7}, "structure": {"cell": {"a": 3.491, "c": 7.244}, "sites": [["Y", "2g", 0, 0, 0.2438], ["Fe", "1c", 0.5, 0.5, 0], ["Au", "1d", 0.5, 0.5, 0.5]], "relaxed_in": "r²SCAN", "starting_structure": "a guess, made by putting other elements into a known structure and scaling its cell"}, "ground_state": {"method": "r²SCAN", "program": "dft", "energy_above_hull_meV_per_atom": 195, "magnetic_order": "antiferromagnetic"}, "notes_on_the_results": {"notes": ["The plasma frequency is 3.79 eV in the ab plane and 2.30 along c, with a root mean square of 3.36. On their own k-mesh, these sums have 0.79 states per eV and atom at the Fermi level.", "The resistivity times λ is 14.9 × 10⁻¹⁶ Ω m² in the ab plane and 32.7 along c, with a harmonic mean of 18.2."]}, "run_times": {"this_property": ["r²SCAN single point with band energies, 8 runs (8 atoms, 1,176 k-points, spin-polarised): from 31 s (bands at 56 k-points) to 49 s (bands at 320 k-points) on 16 vCPUs (AMD EPYC), summing to 5.4 min.", "BoltzTraP2, band interpolation and Boltzmann transport, 4 runs (8 atoms, 18 bands): from 6 s (56 irreducible k-points) to 10 s (735 irreducible k-points) on 4 vCPUs, summing to 30 s.", "Together these used 88 vCPU-minutes."]}}